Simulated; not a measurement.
{"formula": "KAuUSe3", "space_group": "Cmcm", "property": "effective masses", "method": {"name": "r²SCAN+rVV10 without spin–orbit coupling or phonons, as the bare bands' conductivity masses, averaged over each edge's carriers at 300 K", "program": "The DFT code and BoltzTraP2 26.3.1", "known_error": "We have no test on magnets or on bands as narrow as its holes', whose masses depend strongly on the functional, and whose real carriers often hop as small polarons."}, "notes": ["A carrier's mass is the harmonic mean over directions.", "The distance to the next band is the least at one k-point, among the states within 0.1 eV of the edge.", "A density-of-states mass is that of one band with both spins which would hold as many carriers.", "The moments are held in their order, which a real crystal may have lost at 300 K. Another order, even of nearly the same energy, can halve or double a heavy mass.", "Values are capped at 50 mₑ. A heavier mass is only rough, and the interpolation's noise can make it far too light.", "In reality an actinide's 5f bands are much changed by spin–orbit coupling and by correlation, which are left out, so the figures for any edge that is made of them are only a rough guide.", "Coordinates of k are in the reciprocal axes of the conventional cell.", "The remaining notes are on the crystal's structure and ground state.", "A partly filled 5f shell has several states in r²SCAN, and a calculation can end in one that is up to 0.1 eV per atom above the lowest, with another gap and another ranking of the magnetic orders.", "The ground state's moments on uranium are the spins alone, without the orbital moments that spin–orbit coupling brings. The real moments on uranium, and their order, may be quite different, or they may vanish.", "r²SCAN puts the filled 5f levels of uranium too high and the empty ones too low, so the real gap may be much wider than r²SCAN's.", "The ground state's two gaps alone don't show whether spin–orbit coupling has inverted the bands.", "With spin–orbit coupling a gap in r²SCAN+rVV10 is usually too narrow, unless the bands are inverted, so it needn't be nearer the real one than the gap without.", "r²SCAN+rVV10 can choose the wrong magnetic order, or give one to a crystal that really has none."], "caution": "Some of these results are doubtful; see the notes after them.", "structure": {"cell": {"a": 4.154, "b": 14.439, "c": 10.716}, "sites": [["K", "4c", 0, 0.2493, 0.25], ["Au", "4c", 0, 0.543, 0.25], ["U", "4a", 0, 0, 0], ["Se", "4c", 0, 0.9276, 0.25], ["Se", "8f", 0, 0.3657, 0.546]], "relaxed_in": "r²SCAN+rVV10", "starting_structure": "a calculated one from the Open Quantum Materials Database"}, "values": {"electron_mass_mₑ": 3.0, "electron_masses_by_direction_mₑ": {"along c": 1.2, "along a": 6.5, "along b": "over 50"}, "electron_density_of_states_mass_mₑ": 4.9, "effective_density_of_conduction_states_at_300_K_per_cm3": 2.7e+20, "conduction_bottom_at": "near k = (0.37, 1, 0)", "distance_to_the_next_conduction_band_of_its_spin_eV": 0.04, "distance_to_the_conduction_bottom_of_the_other_spin_eV": 0.93, "hole_mass_mₑ": 3.5, "hole_masses_by_direction_mₑ": {"along a": 1.8, "along c": 3.5, "along b": "over 50"}, "hole_density_of_states_mass_mₑ": 3.0, "effective_density_of_valence_states_at_300_K_per_cm3": 1.3e+20, "valence_top_at": "zone-boundary point k = (0, 1, 0)", "distance_to_the_next_valence_band_of_its_spin_eV": 0.0, "distance_to_the_valence_top_of_the_other_spin_eV": 0.46}, "ground_state": {"method": "r²SCAN+rVV10", "program": "dft", "energy_above_hull_meV_per_atom": 0, "magnetic_order": "ferromagnetic", "kind_of_order_is_decided_in_this_method": false}, "notes_on_the_results": {"notes": ["Spin–orbit coupling, which is left out, takes much of r²SCAN+rVV10's gap, so the real masses may be far from these, and even several times lighter.", "Electrons, whose edge lies at a point near k = (0.37, 1, 0): 1.19 mₑ along c, 6.52 along a and 75 along b, with a harmonic mean of 2.98. Their density-of-states mass, that of one band with both spins which would hold as many carriers as all their valleys do, is 4.85 mₑ. At the edge's own wavevector, the next band of its spin lies 0.23 eV higher. Among the states within 0.1 eV of the edge, that vertical distance falls to about 0.04 eV. The other spin's edge lies about 0.93 eV higher.", "Holes, whose edge lies at the zone-boundary point k = (0, 1, 0): 1.80 mₑ along a, 3.55 along c and 51 along b, with a harmonic mean of 3.50. Their density-of-states mass, that of one band with both spins which would hold as many carriers as all their valleys do, is 3.03 mₑ. At the edge's own wavevector, the next band of its spin lies 0.09 eV lower. Among the states within 0.1 eV of the edge, that vertical distance falls to zero. The other spin's edge lies about 0.46 eV lower.", "The gap of these bands, 0.49 eV, is well under HSE06's, 1.78, so their edges may be other states than the real ones, or have other shapes.", "The remaining notes are on the crystal's structure and ground state.", "The magnetic order is undecided, since the lowest states are too close to rank with confidence."]}, "run_times": {"this_property": ["r²SCAN+rVV10 single point with band energies, 6 runs (12 atoms, 144 k-points, spin-polarised): from 15 s (bands at 1 k-point) to 2.2 min (bands at 320 k-points) on 16 vCPUs, summing to 6.2 min.", "BoltzTraP2, band interpolation and Boltzmann transport (12 atoms, 9 bands, 491 irreducible k-points): 7 s on 4 vCPUs (AMD EPYC).", "Together these used 99 vCPU-minutes."]}}